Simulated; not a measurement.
{"formula": "Y2SnGe", "space_group": "P2_1/m", "property": "orbital make-up of the electronic states", "method": {"name": "r²SCAN, with Löwdin's projections of the states", "program": "our DFT code", "known_error": "In our tests on 61 crystals, our DFT code and VASP agreed within 0.05 eV on a centre and 1 point on a share nine times in ten, but another choice of orbitals often changes a share by 10 to 60% of itself, and typically moves a centre by 0.1 eV, or by 0.3 for an early metal's d and 0.7 for a metal's p."}, "notes": ["Our DFT code projects the states on free atoms' orbitals, made orthogonal by Löwdin's method, and our own script averages over energy, so counts and shares are approximate.", "A shell's centre is the mean energy of the middle 80% of its filled states, over all its element's atoms, and its marks are the means around their 10% and 90% points. Its count includes its share of the bonds, so a formally empty shell has one too.", "Energies are from the Fermi level, and states are counted down to −17 eV. A shell may have gaps between its marks, so its centre is a mean and needn't be a level. Weight in a distant band can pull a mark far out, and the centre too.", "Densities of states are of both spins, and are converged to about 5%, except beside narrow peaks and in dips. Those at the Fermi level are averaged over about 0.1 eV, so beside a steep edge they take in its tail.", "The rest of the states lies in shells that aren't named, such as most elements' outer s, or in no orbital, as between the atoms. Most metals' empty p shells aren't projected on, so their neighbours' counts and shares take in part of that weight.", "The d shell of Y is wide enough to take in part of the neighbours' states, so its weight in the filled states and at the Fermi level can be too high.", "These states are calculated without spin–orbit coupling, which would split Sn 5p."], "structure": {"cell": {"a": 5.998, "b": 4.094, "c": 8.629, "beta": 108.25}, "sites": [["Y", "2e", 0.1924, 0.25, 0.422], ["Y", "2e", 0.72, 0.25, 0.94], ["Sn", "2e", 0.6182, 0.25, 0.2926], ["Ge", "2e", 0.1115, 0.25, 0.797]], "relaxed_in": "r²SCAN", "starting_structure": "a calculated one from the Alexandria database"}, "values": {"filled_shells": {"Y 4d": {"electrons_per_atom": 2.1, "centre_eV": -2.02, "lower_mark_eV": -6.7, "upper_mark_eV": -0.3}, "Sn 5s": {"electrons_per_atom": 1.3, "centre_eV": -7.73, "lower_mark_eV": -10.0, "upper_mark_eV": -5.1}, "Sn 5p": {"electrons_per_atom": 2.9, "centre_eV": -2.6, "lower_mark_eV": -5.6, "upper_mark_eV": -1.0}, "Ge 4s": {"electrons_per_atom": 1.4, "centre_eV": -8.7, "lower_mark_eV": -10.1, "upper_mark_eV": -5.8}, "Ge 4p": {"electrons_per_atom": 3.0, "centre_eV": -2.63, "lower_mark_eV": -5.3, "upper_mark_eV": -1.1}}, "states_at_the_fermi_level_per_eV_per_atom": 0.44, "mean_states_per_eV_per_atom_in_ranges_from_the_fermi_level": {"−1.5 to 0 eV": 0.46, "−0.3 to 0 eV": 0.47, "0 to 0.3 eV": 0.49, "0 to 1.5 eV": 0.47}, "shares_at_the_fermi_level_percent": {"Y 4d": 74, "Sn 5p": 12, "Ge 4p": 9, "the rest": 4}, "states_at_the_fermi_level_per_eV_per_atom_of_its_element": {"Y 4d": 0.65, "Sn 5s": 0.005, "Sn 5p": 0.22, "Ge 4s": 0.006, "Ge 4p": 0.17}}, "ground_state": {"method": "r²SCAN", "program": "our DFT code", "energy_above_hull_meV_per_atom": 16, "magnetic_order": "none"}, "notes_on_the_results": {"notes": ["Within 1.5 eV of the Fermi level the density of states, per eV and atom and averaged over about 0.1 eV, is highest (0.72) at −0.65 eV. Within 1.5 eV of the Fermi level it is lowest (0.26) at −1.30 eV."]}, "run_times": {"this_property": ["Our DFT code, r²SCAN single point with density of states (8 atoms, 270 k-points, 1,536-point k-mesh for the density of states): 30 s on 16 vCPUs (AMD EPYC)."]}}